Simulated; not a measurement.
{"formula": "Sc4PdC2", "space_group": "Cmcm", "property": "a calculation that gave no result", "of": {"calculation": "magnetocrystalline anisotropy", "settings": {"functional": "r2SCAN", "self-consistent": false}}, "method": {"name": "magnetocrystalline anisotropy, for the crystal as relaxed in r²SCAN", "program": "dft"}, "caution": "The crystal's structure or ground state is in some doubt; see the notes after the results.", "structure": {"cell": {"a": 3.412, "b": 11.204, "c": 11.858}, "sites": [["Sc", "4a", 0, 0, 0], ["Sc", "4c", 0, 0.4305, 0.25], ["Sc", "8f", 0, 0.2627, 0.6038], ["Pd", "4c", 0, 0.1155, 0.25], ["C", "8f", 0, 0.3658, 0.0631]], "relaxed_in": "r²SCAN", "starting_structure": "a calculated one from the Alexandria database"}, "ground_state": {"method": "r²SCAN", "program": "dft", "energy_above_hull_meV_per_atom": 75, "magnetic_order": "ferromagnetic", "kind_of_order_is_decided_in_this_method": false}, "notes_on_the_results": {"notes": ["The anisotropy is not settled, since the spins' response to spin–orbit coupling could not be solved.", "The remaining notes are on the crystal's structure and ground state.", "The magnetic order is undecided, since the lowest states are too close to rank with confidence. DFT often gives a metal weak moments that the real one lacks, so this one's may not be real."]}, "run_times": {"this_calculation": ["r²SCAN single point with force-theorem magnetic anisotropy, stopped by an error (14 atoms, 192 k-points, spin-polarised): 74 s on 16 vCPUs (Intel Xeon)."]}}